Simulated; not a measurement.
{"defect": "interstitial H", "place": "0.8 Å into the amorphous HfO₂ from interface 1, the upper cation-terminated (001) face of InAs under HfO₂", "stack": "HfO₂ on In-terminated InAs(001)", "series": ["interstitial H in a stack of HfO₂ on In-terminated InAs(001), by its depth at interface 1, the upper cation-terminated (001) face of InAs under HfO₂"], "model": "The clean cell has 227 atoms and is 12.2 × 12.2 Å in the plane. It repeats 16 Å of InAs and 12 Å of amorphous HfO₂, with no vacuum. The cell is a periodic stack of 16 Å of InAs(001), at its own r²SCAN lattice in the plane, and 12 Å of amorphous HfO₂, of about 9.9 g/cm³. The channel's two faces have 35 In–O and 2 In–H bonds. The film has just enough oxygen to close every shell. The learned potentials NEP89 and PET-MAD melted the film and cooled it over about 160 ps, with restraints that kept the faces' chosen bonds, the layers and a small dipole, and kept it from crystallising. It was chosen from several such quenches for a clean gap and a weak field in the channel, in r²SCAN. r²SCAN made and undid 24 defects in it, to let it settle, and relaxed its atoms and its period. A real interface has many local structures, and this is only one model.", "method": "Plane-wave PAW DFT in our DFT code, with waves that fade out about a cutoff of 510 eV and end at 561, the one k-point (¼, ¼, ¼) and 0.01 eV of Gaussian smearing. The meta-GGA r²SCAN and the screened hybrid HSE06 each relaxed all the atoms, at a fixed lattice. The learned potential PET-MAD, which knows no charge, relaxed 72 starts near this site and proposed 29 forms. Rough neutral single points, and then the relaxed states' orbitals, suggested which charges could be stable with the Fermi level between about -1.6 and 2.5 eV on HSE06's scale below. No charge past ±4 was tried, nor past ±2 in a cell that differs from the clean one only by an O atom or an added H. r²SCAN relaxed the likeliest forms, and some that were built by rule, with the charge +1, 0 or −1. In each charge that it held, it also relaxed any new form among the lowest two that another learned potential found from those forms and 32 or more distortions. That search had two rounds, whose starts and forms are counted together, repeats included. The second had more and other distortions, and handed up to twice as many forms to r²SCAN. HSE06 relaxed the lowest of them and further starts, with the charge +1, 0 or −1. Each charge's lowest state was then solved again, in every functional, with a free spin and a search for lower electronic states. A charge counts only if it stays at the defect. Its periodic images are removed by this study's own solution of Komsa and Pasquarello's model, with a Gaussian charge and a fitted dipole between layers of calculated permittivity, lined up at the far atoms. As a check, HSE06 relaxed each state again in a cell of twice the area, without that search. A layer's band edges are calculated apart, in the same functional on a k-mesh, and lined up by the potential at its inner atoms. They are the bulk material's, and lack a thin layer's confinement, though a monolayer's are those of the lone sheet. A crystal's have r²SCAN's shift from spin–orbit coupling, which nothing else has, and a glass's lie in the tails of its bands. No energy has vibrations or temperature.", "known_errors": "Against 10 measured levels of dangling bonds at Si and SiC under SiO₂, HSE06 was 0.58 eV off on average (28% of the gap). That failed our check, as it did no better between like cases than predicting no change. On Si its +1/0 levels were on average 0.31 eV too low (28%), and its 0/−1 levels 0.13 eV too high (12%). On SiC those of a C adatom over a second-layer C, which may not be the measured centre, were 2.01 eV too high (62%). Against 46 measured levels of main-group defects in bulk crystals, placed in the middle of such stacks' channels, HSE06 gave a value for 43, and was 0.13 eV off on average (7% of the gap). That missed our marks, but beat predicting no change between like cases. Against 24 measured levels of transition metals placed likewise, HSE06 was 0.18 eV off on average (13% of the gap). That passed our check. Against 9 measured levels in insulators, which are less surely assigned, HSE06 gave a value for 7, and was 0.54 eV off on average (8% of the insulator's calculated gap), mostly too low. That missed our marks, but beat predicting no change between like cases. Against 36 measured valence offsets at insulators, HSE06 was 0.73 eV off on average (36% of their size), mostly too low. That missed our marks, but beat predicting no change between like cases. HSE06's isotropic hyperfine couplings were a median of 22% from 9 measured ones. That missed our marks, but beat predicting no change between like cases. A 4×4 k-mesh moved r²SCAN's formation energies of seven defects by up to 0.03 eV (about 1%) in a stack on Si that is 12 Å wide, and a Si vacancy's by 0.18 eV (about 5%) in one of 11 Å. The search for forms had one round unless the method says two, and it can miss a lower one, above all in a glass. After one round, a harder search put some charge over 0.1 eV lower in r²SCAN in 18 of 70 random defects, by 0.55 eV on average (19% of those formation energies) and up to 1.3. After two, a third round did so in 8 of 50 others, by 0.47 eV on average (23% of those formation energies) and up to 1.0. A state with fewer than two unpaired electrons had our DFT code's light search for lower electronic states, and its standard one lowered none of 180 such states. In 139 defects, VASP's r²SCAN levels on the same structures differed by 0.02 eV on average (0.8% of the first layer's HSE06 gap).", "notes": ["The defect may have further levels in its own layer's wider gap, since a charge whose orbital lies in the bands of InAs can't be kept on it here.", "At a level outside the gap of InAs, one of the two charges would in time give its carrier to those bands. It stays at the defect here, since this thin cell's gap is wider or its own atoms hold it."], "conventions": "Edges, levels and orbitals count from each functional's own valence edge of InAs, where that layer comes nearest to the defect. A formation energy has the Fermi level there, and exchanges atoms with H₂ molecules. Atoms keep their numbers in the clean stack. The near atoms' places count from the defect's centre, with z across the layers. Each is at its periodic image nearest that, so a bond may cross the cell's edge. An IAO charge is an atom's charge in our DFT code's intrinsic atomic orbitals. A distortion includes any shift of whole layers against each other, which so small a cell can exaggerate.", "band_edges_eV": {"HSE06": {"InAs": {"valence": 0.0, "conduction": 0.25}, "amorphous HfO₂": {"valence": -2.42, "conduction": 3.13}}, "HISS": {"InAs": {"valence": 0.0, "conduction": 0.55}, "amorphous HfO₂": {"valence": -2.91, "conduction": 3.45}}, "TASK": {"InAs": {"valence": 0.0, "conduction": 0.57}, "amorphous HfO₂": {"valence": -1.98, "conduction": 3.34}}, "r²SCAN": {"InAs": {"valence": 0.0, "conduction": -0.02}, "amorphous HfO₂": {"valence": -1.9, "conduction": 2.54}}}, "lowest held charges as the Fermi level rises through the gap of InAs": {"HSE06": ["+1"], "HISS": ["+1"], "TASK": ["+1"], "r²SCAN": ["+1"]}, "charge_transition_levels": [{"charges": "+1/−1", "eV": {"HSE06": 1.32, "HISS": 1.46, "TASK": 1.28, "r²SCAN": 1.04}, "against InAs": {"over the conduction edge": ["HSE06", "HISS", "TASK", "r²SCAN"]}, "in_HSE06": {"both_charges_can_be_the_lowest": true, "mass_weighted_distortion_angstrom_root_u": 15.7, "note": "The two charges differ in their bonds, so the distortion and any relaxation energy include that rebonding, which may have a barrier.", "from the edges of InAs, eV": {"over_valence": 1.32, "under_conduction": -1.08}, "from the edges of amorphous HfO₂, eV": {"over_valence": 3.75, "under_conduction": 1.81}, "eV in a cell of twice the area": 1.33}}], "charge_states": [{"charge": "+1", "formation_energy_eV": {"HSE06": -1.12, "HISS": -1.31, "r²SCAN": -0.78}, "in_HSE06": {"net_spin_moment_mu_B": 0, "atoms": [{"atom": "H228", "bonds_angstrom": {"O89": 0.963}, "iao_charge": 0.39}], "new_bonds_angstrom": {"O89–H228": 0.96}, "largest_move_of_a_host_atom_angstrom": {"within 5 Å": 0.24, "beyond": 0.08}, "included_correction_for_periodic_images_eV": 0.04, "near_atoms_angstrom": {"H228": [0.0, 0.0, 0.0], "O89": [0.34, 0.85, 0.31], "O95": [-2.39, 0.12, 0.7], "Hf154": [-1.55, 1.97, 0.88], "O204": [1.15, -1.65, 1.74], "Hf150": [1.48, 0.45, 2.25], "In84": [2.27, 1.51, -1.09], "O133": [-0.63, 1.38, 2.75], "O96": [2.92, 0.91, 0.86], "O186": [-1.55, -2.84, 0.77], "In83": [-1.83, -2.7, -1.41], "O91": [-2.31, 2.59, -0.88], "O206": [-1.59, -1.37, 3.07], "Hf163": [-3.1, -1.5, 1.59], "As75": [0.42, 2.8, -2.65], "As80": [-2.76, -0.57, -2.74], "O123": [-0.32, 3.67, 1.36]}}, "change of HSE06's formation energy in a cell of twice the area, eV": 0.0, "higher_forms_without_the_electronic_search": {"r²SCAN": [{"eV_higher": 0.07, "net_spin_moment_mu_B": 0, "new_bonds_angstrom": {"O95–H228": 0.97}}, {"eV_higher": 0.4, "net_spin_moment_mu_B": 0, "new_bonds_angstrom": {"O204–H228": 0.97}}, {"eV_higher": 0.72, "net_spin_moment_mu_B": 0, "new_bonds_angstrom": {"O186–H228": 0.98}, "broken_bonds_angstrom": {"Hf172–O186": 3.03}}]}}, {"charge": "−1", "formation_energy_eV": {"HSE06": 1.53, "HISS": 1.6, "r²SCAN": 1.29}, "in_HSE06": {"net_spin_moment_mu_B": 0, "atoms": [{"atom": "H228", "bonds_angstrom": {"In83": 1.818, "Hf163": 1.97}, "bond_angles_degrees": [118.6], "iao_charge": -0.22}, {"atom": "O135", "bonds_angstrom": {"Hf227": 2.058, "Hf114": 2.131, "Hf201": 2.134}, "bond_angles_degrees": [103.9, 118.6, 137.4], "iao_charge": -0.79, "iao_charge_in_the_clean_stack": -0.8}, {"atom": "Hf221", "bonds_angstrom": {"O101": 2.053, "O134": 2.097, "O169": 2.114, "O174": 2.143, "O208": 2.189, "O110": 2.303, "O145": 2.559}, "iao_charge": 1.59, "iao_charge_in_the_clean_stack": 1.59}, {"atom": "O187", "bonds_angstrom": {"Hf118": 2.103, "Hf227": 2.105, "Hf148": 2.207}, "bond_angles_degrees": [99.4, 102.8, 140.3], "iao_charge": -0.8, "iao_charge_in_the_clean_stack": -0.81}, {"atom": "Hf215", "bonds_angstrom": {"O182": 2.103, "O95": 2.103, "O122": 2.186, "O191": 2.196, "O160": 2.26, "O224": 2.296, "O198": 2.331}, "iao_charge": 1.59, "iao_charge_in_the_clean_stack": 1.56}], "new_bonds_angstrom": {"In83–H228": 1.82, "O95–Hf215": 2.1, "O145–Hf221": 2.56, "Hf163–H228": 1.97}, "broken_bonds_angstrom": {"O135–Hf221": 2.95, "O187–Hf215": 3.09}, "largest_move_of_a_host_atom_angstrom": {"within 5 Å": 0.82, "beyond": 0.31}, "included_correction_for_periodic_images_eV": 0.03, "near_atoms_angstrom": {"O89": [0.5, 0.99, 0.39], "Hf154": [-1.3, 1.97, 0.83], "H228": [-2.41, -1.15, -0.24], "Hf150": [1.53, 0.45, 2.2], "O204": [1.23, -1.69, 1.83], "In84": [2.17, 1.48, -0.93], "O95": [-2.73, 0.51, 1.34], "O133": [-0.53, 1.39, 2.77], "O96": [3.08, 0.83, 0.92], "O91": [-2.1, 2.42, -0.99], "In83": [-1.92, -2.5, -1.35], "O186": [-1.47, -3.07, 0.91], "O206": [-1.51, -1.41, 3.03], "Hf163": [-3.06, -1.61, 1.57], "O123": [-0.2, 3.67, 1.4], "As75": [0.44, 2.83, -2.71], "As80": [-2.75, -0.48, -3.03], "O182": [-3.02, 2.99, 1.45], "Hf215": [-4.26, 1.55, 2.34], "O224": [-4.33, -0.65, 3.01], "O191": [-3.09, 1.25, 4.17], "O122": [6.01, 0.65, 1.93], "O160": [-4.25, 3.42, 3.6], "Hf148": [4.52, 0.71, 4.68], "O198": [-5.68, 3.11, 1.35], "Hf114": [-2.82, 3.26, 5.07], "Hf118": [-4.48, -0.21, 5.08], "O187": [-5.68, 1.51, 5.08], "O174": [-2.58, 2.4, 7.08], "O135": [-4.39, 4.1, 6.25], "Hf227": [-6.2, 3.13, 6.33], "Hf201": [-3.55, 5.92, 6.99], "O145": [-1.13, 2.88, 9.36], "O134": [-3.59, 0.88, 9.17], "Hf221": [-3.64, 2.95, 8.86], "O169": [-5.52, 2.32, 8.11], "O208": [-2.75, 4.93, 8.56], "O101": [-3.3, 2.9, 10.88], "O110": [-5.09, 4.47, 9.81]}}, "change of HSE06's formation energy in a cell of twice the area, eV": 0.0, "higher_forms_without_the_electronic_search": {"r²SCAN": [{"eV_higher": 0.31, "net_spin_moment_mu_B": 0, "new_bonds_angstrom": {"In83–H228": 1.79, "Hf163–H228": 1.94}}, {"eV_higher": 0.35, "net_spin_moment_mu_B": 0, "new_bonds_angstrom": {"In83–H228": 1.75}, "broken_bonds_angstrom": {"In86–O92": 2.89}}, {"eV_higher": 0.58, "net_spin_moment_mu_B": 0, "new_bonds_angstrom": {"O93–Hf181": 2.31, "Hf127–O156": 2.46, "Hf172–H228": 1.96, "Hf183–H228": 2.11}}, {"eV_higher": 0.81, "net_spin_moment_mu_B": 0, "new_bonds_angstrom": {"Hf128–H228": 1.95}}, {"eV_higher": 0.85, "net_spin_moment_mu_B": 0, "new_bonds_angstrom": {"In82–H228": 1.89, "Hf127–O156": 2.28, "Hf183–H228": 2.08}, "broken_bonds_angstrom": {"O94–Hf127": 3.07}}]}}], "charges_tried_and_not_held": {"HSE06": {"0": "a hole lay in the stack's own filled states, wholly or in part"}, "r²SCAN": {"0": "an electron lay in the stack's own empty states, wholly or in part"}}, "agreement_of_the_functionals": {"formation_energies_of_one_sign": "2 of 2"}, "run_times": ["r²SCAN relaxation in our DFT code, 23 runs (227 to 228 atoms): 196 to 1,311 s each on 16 vCPUs (AMD EPYC, AMD EPYC 9755, Intel Xeon).", "search of the defect's forms with the learned potential PET-MAD, 2 runs (228 atoms): 190 to 259 s each on 16 vCPUs (AMD EPYC, Intel Xeon).", "r²SCAN single point with a search for lower states in our DFT code, 4 runs (227 to 228 atoms): 218 to 733 s each on 32 vCPUs (AMD EPYC, Intel Xeon).", "r²SCAN rough single points on the proposed forms in our DFT code, 8 runs (228 atoms): 130 to 897 s each on 16 vCPUs (AMD EPYC, Intel Xeon, Intel Xeon 6975P-C).", "r²SCAN relaxation in our DFT code, 4 runs (228 atoms): 236 to 381 s each on 32 vCPUs (AMD EPYC, Intel Xeon).", "relaxations with a learned potential, and not DFT, 4 runs (228 atoms): 9 to 17 s each on one shared H100.", "HSE06 relaxation in our DFT code (227 atoms): 31 s on one H200.", "HSE06 single point with a search for lower states in our DFT code (227 atoms): 84 s on one H200.", "HSE06 relaxation in our DFT code, 3 runs (228 atoms): 417 to 1,153 s each on 32 vCPUs (AMD EPYC, Intel Xeon).", "HSE06 single point with a search for lower states in our DFT code, 2 runs (228 atoms): 85 to 89 s each on one H100.", "HISS single point with a search for lower states in our DFT code, 2 runs (228 atoms): 110 to 111 s each on one H100.", "HISS single point with a search for lower states in our DFT code (227 atoms): 124 s on one H200.", "TASK single point with a search for lower states in our DFT code, 2 runs (228 atoms): 23 s each on one H100.", "TASK single point with a search for lower states in our DFT code (227 atoms): 225 s on 32 vCPUs (AMD EPYC).", "r²SCAN relaxation in our DFT code (227 atoms): 18 s on one H100.", "HSE06 relaxation in our DFT code (454 atoms): 1,822 s on 60 vCPUs (AMD EPYC).", "HSE06 relaxation in our DFT code, 2 runs (455 atoms): 90 to 95 s each on one H100."]}